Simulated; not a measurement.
{"formula": "Y2CuGe4O12", "space_group": "P-1", "property": "orbital make-up of the electronic states", "method": {"name": "r²SCAN+U (U = 3 eV on Cu), with Löwdin's projections of the states", "program": "our DFT code", "known_error": "In our tests on eleven compounds of Cr to Ni, VASP's U, which acts on other orbitals than our DFT code's, gave the d states 1 to 9 points more of the valence edge, in one made the lowest empty state another band's, and moved the d states' centre up by up to 0.4 eV and the anion's p down by up to 0.6 in the five where those were compared, while another choice of orbitals often changes a share by 10 to 60% of itself."}, "notes": ["Our DFT code projects the states on free atoms' orbitals, made orthogonal by Löwdin's method, and our own script averages over energy, so counts and shares are approximate.", "A shell's centre is the mean energy of the middle 80% of its filled states, over all its element's atoms, and its marks are the means around their 10% and 90% points. Its count includes its share of the bonds, so a formally empty shell has one too.", "What a shell has below the lowest energy that is counted, as in the 2s bands of N, O and F, is left out, so its count can be short.", "Energies are from the valence-band top, and states are counted down to −12 eV, or −17 for Ge 4s. A shell may have gaps between its marks, so its centre is a mean and needn't be a level. Weight in a distant band can pull a mark far out, and the centre too.", "The U lowers the filled states of the shell that it acts on and raises the empty ones, so these figures depend on its size.", "The shares of the highest filled and the lowest empty state are means over any states that are degenerate with them. Those within 0.3 eV can differ, since a flatter band nearby can outweigh that state.", "The rest of the states lies in shells that aren't named, such as most elements' outer s, or in no orbital, as between the atoms. Most metals' empty p shells aren't projected on, so their neighbours' counts and shares take in part of that weight.", "The d shell of Y is wide enough to take in part of the neighbours' states, so its weight in the filled states can be too high.", "The remaining notes are on the crystal's structure and ground state.", "In our tests on ten oxides and oxychlorides of divalent Cu, the gap in r²SCAN with a U missed measured ones by 0.4 eV on average, and was from 1.0 too narrow to 0.4 too wide.", "r²SCAN+U can choose the wrong magnetic order, or give one to a crystal that really has none."], "caution": "The crystal's structure or ground state is in some doubt; see the notes after the results.", "structure": {"cell": {"a": 4.921, "b": 7.202, "c": 7.935, "alpha": 66.35, "beta": 87.09, "gamma": 77.44}, "sites": [["Y", "2i", 0.046, 0.7692, 0.4526], ["Cu", "1a", 0, 0, 0], ["Ge", "2i", 0.4203, 0.382, 0.7951], ["Ge", "2i", 0.4598, 0.1668, 0.2218], ["O", "2i", 0.2176, 0.4234, 0.6066], ["O", "2i", 0.2274, 0.0656, 0.3881], ["O", "2i", 0.2532, 0.7739, 0.1924], ["O", "2i", 0.2482, 0.0069, 0.7975], ["O", "2i", 0.2651, 0.3012, 0.0098], ["O", "2i", 0.4158, 0.6542, 0.7163]], "relaxed_in": "r²SCAN+U (U = 3 eV on Cu)", "starting_structure": "a calculated one from the Open Quantum Materials Database"}, "values": {"filled_shells": {"Y 4d": {"electrons_per_atom": 1.1, "centre_eV": -2.77, "lower_mark_eV": -5.2, "upper_mark_eV": -1.2}, "Cu 3d": {"electrons_per_atom": 9.2, "centre_eV": -3.0, "lower_mark_eV": -5.0, "upper_mark_eV": -1.0}, "Ge 4s": {"electrons_per_atom": 0.5, "centre_eV": -7.38, "lower_mark_eV": -8.5, "upper_mark_eV": -4.5}, "Ge 4p": {"electrons_per_atom": 1.0, "centre_eV": -4.21, "lower_mark_eV": -6.2, "upper_mark_eV": -2.2}, "O 2p": {"electrons_per_atom": 5.0, "centre_eV": -2.46, "lower_mark_eV": -5.7, "upper_mark_eV": -0.8}}, "shares_within_0.3_eV_of_the_valence_band_top_percent": {"O 2p": 78, "Cu 3d": 16, "Y 4d": 1, "Ge 4p": 1, "the rest": 4}, "shares_within_0.3_eV_of_the_conduction_band_bottom_percent": {"Cu 3d": 68, "O 2p": 22, "Ge 4p": 2, "Ge 4s": 1, "Y 4d": 1, "the rest": 7}, "shares_of_the_highest_filled_state_percent": {"O 2p": 79, "Cu 3d": 16, "Y 4d": 1, "Ge 4p": 1, "the rest": 4}, "shares_of_the_lowest_empty_state_percent": {"Cu 3d": 68, "O 2p": 19, "Ge 4p": 2, "Ge 4s": 2, "Y 4d": 1, "the rest": 7}, "other_spins_edge_below_the_valence_band_top_eV": 0.16, "other_spins_edge_above_the_conduction_band_bottom_eV": 1.16, "top_and_bottom_have_opposite_spins": true}, "ground_state": {"method": "r²SCAN+U", "program": "our DFT code", "energy_above_hull_meV_per_atom": 19, "magnetic_order": "ferromagnetic", "kind_of_order_is_decided_in_this_method": false}, "notes_on_the_results": {"notes": ["The remaining notes are on the crystal's structure and ground state.", "The magnetic order is undecided, since the lowest states are too close to rank with confidence.", "The gap depends on the order: in r²SCAN+U and on the same k-points, another state, with opposed spins and no net moment, has a gap that is 0.10 eV wider.", "The electrons with a U may settle in several states, and this is the lowest that a search found in this cell."]}, "run_times": {"this_property": ["Our DFT code, r²SCAN+U single point with density of states (19 atoms, 96 k-points, 864-point k-mesh for the density of states, spin-polarised): 2.7 min on 16 vCPUs (AMD EPYC)."]}}